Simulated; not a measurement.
{"formula": "BaZnOSe", "space_group": "P3m1", "property": "refractive index and optical absorption", "method": {"name": "r²SCAN by independent particles, moved to HSE06's gap, without excitons, local fields, phonons or spin–orbit coupling", "program": "dft", "known_error": "In our tests on 54 crystals with direct gaps over 1.2 eV, it missed the refractive index measured below the gap by 3% on average, while Abbe numbers were about a quarter too high, and absorption near the edge was often only half the measured."}, "notes": ["The onsets share the error of HSE06's gap. In our tests on 150 semiconductors to which it gave 1 to 4 eV, HSE06 missed the measured gap by 0.3 eV on average, and was up to about 1 eV too narrow in ionic ones.", "The remaining notes are on the crystal's structure and ground state.", "The gap of an oxide of Zn, Cd, In or tetravalent Sn in r²SCAN is often half the real one."], "caution": "Some of these results are doubtful; see the notes after them.", "values": {"refractive_index_at_long_wavelengths": 2.21, "electronic_permittivity": 4.89, "refractive_index_at_589_nm": 2.33, "refractive_index_at_589_nm_by_polarisation": {"across c": 2.42, "along c": 2.12}, "birefringence_at_long_wavelengths": 0.232, "birefringence_at_589_nm": 0.303, "abbe_number": 13, "onset_of_direct_absorption_at_1_per_μm_eV": 2.97, "onset_above_band_gap_eV": 0.02, "onset_of_direct_absorption_at_10_per_μm_eV": 3.64, "direct_absorption_at_589_nm_per_μm": 0, "efficiency_of_an_ideal_solar_cell_0.5_μm_thick_by_direct_absorption_percent": 4.9}, "structure": {"cell": {"a": 4.149, "c": 6.158}, "sites": [["Ba", "1a", 0, 0, 0], ["Zn", "1b", "1/3", "2/3", 0.442], ["O", "1b", "1/3", "2/3", 0.1351], ["Se", "1c", "2/3", "1/3", 0.5842]], "relaxed_in": "r²SCAN", "starting_structure": "a calculated one from the Alexandria database"}, "ground_state": {"method": "r²SCAN", "program": "dft", "energy_above_hull_meV_per_atom": 63, "magnetic_order": "none"}, "notes_on_the_results": {"notes": ["Every transition is moved up by 0.52 eV, which makes the least direct gap 2.95 eV, as in HSE06. That is also its band gap.", "The transition across r²SCAN's least direct gap, at Γ, is allowed: its Kane energy 2|p|²/m is 8.64 eV, as a mean over polarisations (13 across c and 0.00 along c). That is summed over the 2 transitions within about 0.03 eV of the lowest.", "Some polarisation reaches 1 per μm at 2.96 eV, and at 3.28 eV all of them do, a spread of 0.32 eV. By axis, it is first reached at 2.96 eV across c and 3.28 eV along c.", "Up to 10 eV, the mean ε₂, smoothed by 0.1 eV, has peaks of 6.4 at 4.9 eV, 6.5 at 5.9 eV, 6.6 at 7.2 eV and 6.1 at 8.0 eV.", "Sunlight (AM1.5G) offers 2.1 mA/cm² above the band gap of 2.95 eV, of which a film 500 nm thick on a mirror, with no reflection at its front, absorbs 2.0. With only the radiative loss of a perfect absorber with that gap, a film's efficiency would be 4.9%.", "Spin–orbit coupling, which is left out, narrows the least direct gap by 0.13 eV, and may move the onsets by as much.", "The remaining notes are on the crystal's structure and ground state.", "Another structure of this formula, one from OQMD in space group P6_3mc, lies 25 meV per atom below the crystal."]}, "run_times": {"this_property": ["HSE06 single point (4 atoms, 144 k-points): 10 s on 16 vCPUs (AMD EPYC).", "r²SCAN single point with independent-particle optics (4 atoms, 240 k-points, 45 bands, k·p interpolation between the k-points): 21 s on 4 vCPUs (AMD EPYC).", "r²SCAN single point with independent-particle optics (4 atoms, 240 k-points, 1 k-point for the optics, 13 empty bands): 8 s on 4 vCPUs (AMD EPYC).", "Together these used 4.6 vCPU-minutes."]}}